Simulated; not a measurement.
{"material": "amorphous Zr₀.₆Al₀.₄O₁.₈ on monolayer MoS₂", "family": "amorphous insulators on monolayer channels", "design": {"channel": "MoS2", "host": "Zr", "guest": "Al", "share": 0.4, "nitrogen": 0}, "what": "one periodic stack of amorphous Zr₀.₆Al₀.₄O₁.₈ and monolayer MoS₂, with two interfaces", "formula": "Al16Mo12Zr24H8O76S24", "method": "A stack is periodic, with one perfect trigonal prismatic sheet of 12 formula units between the two faces of a film of the insulator. The film was melted and quenched alone by the learned potential PET-MAD, with every mass set to 25 u, and four hydrogens on each face, which extra anions balance (two H₂O in an oxide). Restraints kept it within 21 Å, the anions apart, and each hydrogen on an anion near its face. That potential, with D3's dispersion, laid the sheet on the film and set the stack's height. Then r²SCAN+rVV10 relaxed its atoms for up to about eight steps at Γ, and r²SCAN at one other k-point lined up the sheet and the film's middle by the potentials at their atoms. The insulator's edges are medians over 6 cells of the glass alone, which PET-MAD quenched and r²SCAN relaxed. They are from PBE0 with 1/ε∞ of exact exchange, in one snapshot of PET-MAD's zero-point and 300 K vibrations. The sheet is cut from the 2H crystal, as r²SCAN+rVV10 relaxes that. Its edges are the free sheet's in HSE06, each moved as spin–orbit coupling moves r²SCAN's. The code is our DFT code, but for the crystal, the spin–orbit shifts and the glass's ε∞, which are VASP's.", "check_against_measurements": {"summary": "This method failed its check, against 20 barriers for holes by photoemission on MoS₂ and WS₂ of one or more layers. A change of insulator was 1.31 eV off (root mean square), where 0.5 was allowed and predicting no change gives 1.28. The values were 1.0 eV off, and the worst, one each of TiO₂ and ZnO, 2.5 eV. Three changes of channel on silica were 0.95 eV off, against 0.57. Six conduction edges by internal photoemission were from 0.4 eV too low to 1.4 eV too high. These figures are from before hydrogen was tethered to the anions in the melt. The channel's gap, which the barrier for electrons subtracts, is unchecked, as are the density, the permittivity and the bonds.", "properties": {}}, "caveats": ["The barriers rest on the dipoles of the film's faces, which the potential and the assumed amount of hydrogen set, and the standard errors leave that out. The potential feels no long-range field, and nothing keeps a film unpolarised. So a stack's barriers are for the film's middle, between faces whose own can differ by 2 eV. An insulator that is grown on a sheet may meet it quite differently, and its screening of the sheet's gap isn't included.", "A stack has a gap if r²SCAN gives it over 0.3 eV at its one k-point. The others are averaged in, and the mean is unsound if they are the majority.", "By our own rule, a cell is partly crystallised if its cations' strongest Bragg peak is over half a perfect crystal's. Glassy ones have 0.15 to 0.4 of it, and some lie between.", "The hybrid's gaps of these glasses can miss those of real films by about 2 eV either way. Silica's is 9.9 eV against a measured 8.9 (Afanas'ev and Stesmans, 2000).", "The quick quench leaves defects in some films, such as molecules of water, or silicon with under four anions."], "against_photoemission": "This very pair wasn't compared. In the check's ZrO₂ on monolayer MoS₂, the barrier for holes is 1.51 eV below one group's measured value. In the check's ZrO₂ on multilayer MoS₂, the barrier for holes is 0.23 eV above one group's measured value. Those two groups' measurements conflict by about 1.7 eV, once the calculated change with thickness is allowed for. This design may miss by another amount.", "this_stack": {"electron_barrier_ev": 2.067, "hole_barrier_ev": 1.925, "r2scan_gap_at_one_k_point_ev": 2.098}, "mean_of_all_stacks": {"electron_barrier_ev": 2.16, "hole_barrier_ev": 1.831, "percent_with_a_gap": 100.0}, "partly_crystallised": false, "strongest_bragg_peak_of_the_cations": 0.206, "closest_pair_across_without_hydrogen": {"atoms": "S–O", "angstrom": 2.91}, "hydrogens_on_no_anion": 0, "oxygens_with_two_or_more_hydrogens": 1, "quench_ps": 13.8, "structure_from_learned_potential": {"lattice_angstrom": [[11.0, 0.0, 0.0], [-5.5, 9.526, 0.0], [0.0, 0.0, 22.57]], "sites_fractional": [["Mo", 0.1712, 0.6775, 0.07], ["S", 0.8382, 0.3446, 0.0011], ["S", 0.8383, 0.3439, 0.1387], ["Mo", 0.3386, 0.0107, 0.0702], ["S", 0.003, 0.6774, 0.0022], ["S", 0.0046, 0.6774, 0.1393], ["Mo", 0.1707, 0.1766, 0.0698], ["S", 0.8388, 0.8443, 0.0008], ["S", 0.8367, 0.8443, 0.1388], ["Mo", 0.3365, 0.5096, 0.0687], ["S", 0.0048, 0.1769, 0.0007], ["S", 0.0039, 0.1767, 0.1386], ["Mo", 0.5058, 0.8468, 0.0689], ["S", 0.17, 0.511, 0.0008], ["S", 0.1715, 0.5106, 0.1385], ["Mo", 0.5045, 0.3432, 0.07], ["S", 0.1701, 0.0086, 0.0017], ["S", 0.1712, 0.0111, 0.1391], ["Mo", 0.6726, 0.6777, 0.0691], ["S", 0.3376, 0.3427, 0.0006], ["S", 0.3374, 0.3443, 0.1385], ["Mo", 0.8372, 0.0104, 0.0695], ["S", 0.505, 0.6778, 0.0002], ["S", 0.5047, 0.6795, 0.1355], ["Mo", 0.6721, 0.177, 0.07], ["S", 0.3384, 0.845, 0.001], ["S", 0.3391, 0.8445, 0.1387], ["Mo", 0.8374, 0.5105, 0.0704], ["S", 0.5061, 0.177, 0.0018], ["S", 0.5054, 0.1776, 0.1391], ["Mo", 0.0033, 0.8435, 0.0707], ["S", 0.671, 0.5093, 0.0008], ["S", 0.6705, 0.511, 0.1389], ["Mo", 0.0045, 0.3436, 0.0698], ["S", 0.6721, 0.0117, 0.0003], ["S", 0.6716, 0.0113, 0.1384], ["O", 0.4616, 0.6611, 0.6672], ["Zr", 0.0061, 0.5599, 0.6032], ["O", 0.9077, 0.9719, 0.4502], ["Zr", 0.4603, 0.5371, 0.5924], ["O", 0.3581, 0.9412, 0.573], ["Zr", 0.1872, 0.8275, 0.7168], ["O", 0.3798, 0.503, 0.7558], ["O", 0.4526, 0.794, 0.3419], ["O", 0.692, 0.0426, 0.379], ["O", 0.9643, 0.9192, 0.5549], ["Zr", 0.8674, 0.7759, 0.4039], ["O", 0.0264, 0.4497, 0.3658], ["O", 0.5025, 0.3502, 0.4359], ["O", 0.9478, 0.7043, 0.5896], ["O", 0.792, 0.7345, 0.3095], ["O", 0.0298, 0.9756, 0.8188], ["Zr", 0.8426, 0.7854, 0.7805], ["Zr", 0.0203, 0.1147, 0.5234], ["Zr", 0.783, 0.2903, 0.5193], ["O", 0.286, 0.3748, 0.6484], ["O", 0.2654, 0.0225, 0.4845], ["O", 0.4965, 0.4225, 0.5369], ["O", 0.0369, 0.803, 0.4605], ["Al", 0.552, 0.5823, 0.7211], ["O", 0.6795, 0.7262, 0.597], ["O", 0.4684, 0.6366, 0.5097], ["Al", 0.172, 0.4537, 0.5172], ["Zr", 0.1842, 0.165, 0.6541], ["Zr", 0.5431, 0.553, 0.4533], ["Zr", 0.9883, 0.1407, 0.8048], ["Zr", 0.5374, 0.0475, 0.6223], ["Zr", 0.2447, 0.5395, 0.6859], ["O", 0.8728, 0.4811, 0.2775], ["O", 0.2586, 0.149, 0.383], ["Zr", 0.886, 0.2004, 0.6674], ["O", 0.4535, 0.8712, 0.4587], ["Al", 0.3459, 0.4284, 0.8289], ["O", 0.8864, 0.2295, 0.8641], ["O", 0.598, 0.1088, 0.7982], ["O", 0.3561, 0.1671, 0.7468], ["O", 0.7964, 0.9507, 0.81], ["O", 0.1958, 0.2511, 0.8252], ["O", 0.3991, 0.5227, 0.3765], ["O", 0.6879, 0.994, 0.6796], ["O", 0.2155, 0.1342, 0.5674], ["Al", 0.7983, 0.0983, 0.3094], ["Zr", 0.4859, 0.2479, 0.3597], ["Al", 0.851, 0.4385, 0.3644], ["Al", 0.836, 0.0714, 0.4239], ["O", 0.7846, 0.4276, 0.5941], ["O", 0.0252, 0.4134, 0.664], ["O", 0.754, 0.1745, 0.5986], ["O", 0.0073, 0.4402, 0.5353], ["O", 0.7521, 0.6604, 0.4858], ["O", 0.4894, 0.4199, 0.8585], ["Al", 0.7685, 0.2566, 0.8154], ["O", 0.6584, 0.7307, 0.3974], ["O", 0.4827, 0.8078, 0.8145], ["O", 0.5389, 0.8685, 0.5902], ["Al", 0.3452, 0.4255, 0.3039], ["O", 0.4926, 0.216, 0.6019], ["O", 0.8497, 0.4228, 0.4489], ["Zr", 0.1454, 0.8994, 0.5623], ["Al", 0.506, 0.9435, 0.3889], ["Zr", 0.039, 0.615, 0.452], ["O", 0.5697, 0.4825, 0.6599], ["O", 0.4465, 0.343, 0.2981], ["O", 0.252, 0.8993, 0.8001], ["Al", 0.6298, 0.8208, 0.6461], ["Al", 0.1034, 0.1191, 0.3486], ["Zr", 0.6107, 0.7534, 0.3125], ["O", 0.167, 0.2677, 0.3021], ["O", 0.5829, 0.1801, 0.4984], ["O", 0.0318, 0.1418, 0.717], ["O", 0.0054, 0.1606, 0.6093], ["Al", 0.8224, 0.7424, 0.5558], ["O", 0.8537, 0.2067, 0.7588], ["O", 0.4295, 0.9713, 0.7014], ["O", 0.4145, 0.0296, 0.3681], ["O", 0.2702, 0.5537, 0.5811], ["O", 0.2824, 0.5245, 0.8664], ["O", 0.985, 0.7655, 0.7368], ["O", 0.1708, 0.9615, 0.6543], ["O", 0.152, 0.7057, 0.8937], ["Al", 0.6295, 0.3649, 0.6401], ["O", 0.6857, 0.7794, 0.7198], ["O", 0.6751, 0.5778, 0.771], ["O", 0.8933, 0.257, 0.2727], ["O", 0.8645, 0.1662, 0.489], ["O", 0.9474, 0.1356, 0.3596], ["Zr", 0.2083, 0.9442, 0.4029], ["Zr", 0.2814, 0.6877, 0.8368], ["O", 0.1816, 0.6907, 0.6521], ["O", 0.3621, 0.1502, 0.8918], ["Zr", 0.2459, 0.0782, 0.8214], ["O", 0.1698, 0.303, 0.4959], ["O", 0.2173, 0.578, 0.4593], ["Al", 0.0568, 0.3495, 0.3087], ["O", 0.7417, 0.3888, 0.8351], ["O", 0.6351, 0.2487, 0.6935], ["Al", 0.4985, 0.1353, 0.741], ["O", 0.4813, 0.583, 0.2606], ["O", 0.7161, 0.9369, 0.2748], ["O", 0.1881, 0.7456, 0.387], ["O", 0.8982, 0.6151, 0.3831], ["O", 0.2241, 0.5056, 0.2924], ["O", 0.8012, 0.6695, 0.8626], ["O", 0.6833, 0.3001, 0.3497], ["O", 0.1515, 0.7134, 0.5338], ["Zr", 0.3735, 0.7731, 0.5312], ["Zr", 0.2692, 0.6159, 0.3684], ["Zr", 0.4253, 0.2137, 0.5164], ["O", 0.0394, 0.9327, 0.3532], ["Zr", 0.6355, 0.9483, 0.7698], ["O", 0.2021, 0.6348, 0.7552], ["Al", 0.6643, 0.4902, 0.8377], ["H", 0.8623, 0.3902, 0.263], ["H", 0.8681, 0.7784, 0.2817], ["H", 0.7921, 0.4852, 0.2633], ["H", 0.4613, 0.5987, 0.2203], ["H", 0.8669, 0.6887, 0.8943], ["H", 0.8979, 0.2524, 0.9057], ["H", 0.4199, 0.2544, 0.889], ["H", 0.1425, 0.7873, 0.8902]]}, "structure_after_r2scan": {"lattice_angstrom": [[11.0, 0.0, 0.0], [-5.5, 9.526, 0.0], [0.0, 0.0, 22.57]], "sites_fractional": [["Mo", 0.1707, 0.7244, 0.0735], ["S", 0.8375, 0.3912, 0.0043], ["S", 0.8372, 0.3909, 0.1423], ["Mo", 0.3373, 0.0582, 0.0739], ["S", 0.0036, 0.7248, 0.0045], ["S", 0.0039, 0.7242, 0.1429], ["Mo", 0.1705, 0.2239, 0.0735], ["S", 0.8373, 0.8911, 0.0042], ["S", 0.8373, 0.891, 0.143], ["Mo", 0.3365, 0.557, 0.0736], ["S", 0.0039, 0.2243, 0.0045], ["S", 0.0043, 0.224, 0.1426], ["Mo", 0.5037, 0.8925, 0.073], ["S", 0.1707, 0.5572, 0.0047], ["S", 0.1704, 0.558, 0.1431], ["Mo", 0.504, 0.3913, 0.0744], ["S", 0.1699, 0.057, 0.0047], ["S", 0.1703, 0.0578, 0.1432], ["Mo", 0.6709, 0.7246, 0.0735], ["S", 0.3376, 0.3907, 0.0044], ["S", 0.3356, 0.3897, 0.143], ["Mo", 0.8367, 0.0574, 0.0737], ["S", 0.5033, 0.7242, 0.004], ["S", 0.5042, 0.7269, 0.1415], ["Mo", 0.6708, 0.2245, 0.0738], ["S", 0.3368, 0.8923, 0.0043], ["S", 0.3373, 0.8913, 0.1428], ["Mo", 0.837, 0.5579, 0.0736], ["S", 0.5049, 0.2257, 0.0055], ["S", 0.5042, 0.2244, 0.1435], ["Mo", 0.0035, 0.8911, 0.0739], ["S", 0.6697, 0.557, 0.0046], ["S", 0.6713, 0.5584, 0.1432], ["Mo", 0.0044, 0.3913, 0.0738], ["S", 0.6709, 0.0587, 0.004], ["S", 0.6702, 0.0579, 0.1428], ["O", 0.4605, 0.644, 0.6664], ["Zr", 0.007, 0.5463, 0.6021], ["O", 0.9038, 0.9552, 0.4492], ["Zr", 0.4598, 0.5224, 0.591], ["O", 0.3582, 0.9281, 0.5709], ["Zr", 0.1863, 0.8125, 0.7155], ["O", 0.3793, 0.4861, 0.7555], ["O", 0.4547, 0.7803, 0.341], ["O", 0.6913, 0.029, 0.3781], ["O", 0.9639, 0.9056, 0.5541], ["Zr", 0.8667, 0.7625, 0.4027], ["O", 0.0298, 0.4394, 0.3647], ["O", 0.5019, 0.3365, 0.4333], ["O", 0.9482, 0.6901, 0.5871], ["O", 0.7964, 0.7269, 0.3055], ["O", 0.0303, 0.9594, 0.8167], ["Zr", 0.8421, 0.7682, 0.7792], ["Zr", 0.0195, 0.0999, 0.5217], ["Zr", 0.7835, 0.2762, 0.5185], ["O", 0.2846, 0.3591, 0.6471], ["O", 0.2663, 0.0109, 0.4819], ["O", 0.4931, 0.4071, 0.5348], ["O", 0.0375, 0.7909, 0.4592], ["Al", 0.5503, 0.5648, 0.7202], ["O", 0.6789, 0.711, 0.596], ["O", 0.4693, 0.624, 0.5086], ["Al", 0.171, 0.4383, 0.516], ["Zr", 0.1817, 0.1498, 0.6525], ["Zr", 0.5411, 0.5386, 0.4516], ["Zr", 0.9879, 0.1235, 0.8036], ["Zr", 0.5362, 0.0316, 0.6213], ["Zr", 0.2435, 0.5237, 0.6854], ["O", 0.8801, 0.4823, 0.2792], ["O", 0.2608, 0.136, 0.3788], ["Zr", 0.8845, 0.1854, 0.6659], ["O", 0.4506, 0.857, 0.4571], ["Al", 0.3466, 0.4103, 0.8286], ["O", 0.8859, 0.2107, 0.8632], ["O", 0.5979, 0.0917, 0.7976], ["O", 0.3602, 0.1539, 0.7475], ["O", 0.7965, 0.9332, 0.8087], ["O", 0.1952, 0.2338, 0.8243], ["O", 0.3932, 0.506, 0.3772], ["O", 0.6869, 0.9774, 0.6785], ["O", 0.2142, 0.1186, 0.5659], ["Al", 0.7993, 0.0903, 0.3084], ["Zr", 0.4881, 0.2356, 0.3572], ["Al", 0.8527, 0.4253, 0.3641], ["Al", 0.8351, 0.0568, 0.4226], ["O", 0.7849, 0.4122, 0.5932], ["O", 0.0248, 0.3972, 0.663], ["O", 0.7515, 0.1573, 0.597], ["O", 0.0072, 0.4244, 0.5352], ["O", 0.7508, 0.6482, 0.4842], ["O", 0.4896, 0.4007, 0.8574], ["Al", 0.7686, 0.239, 0.8148], ["O", 0.6566, 0.7127, 0.3937], ["O", 0.4826, 0.7902, 0.8127], ["O", 0.5352, 0.8508, 0.5901], ["Al", 0.3461, 0.4151, 0.3036], ["O", 0.4951, 0.2017, 0.5998], ["O", 0.8533, 0.4098, 0.4479], ["Zr", 0.1462, 0.8867, 0.5604], ["Al", 0.5056, 0.9299, 0.3877], ["Zr", 0.0399, 0.6034, 0.4509], ["O", 0.5686, 0.466, 0.6585], ["O", 0.4516, 0.3376, 0.2974], ["O", 0.2487, 0.8841, 0.7982], ["Al", 0.6282, 0.8043, 0.6453], ["Al", 0.1035, 0.1073, 0.3468], ["Zr", 0.6149, 0.7455, 0.309], ["O", 0.1672, 0.2588, 0.302], ["O", 0.5852, 0.1693, 0.4946], ["O", 0.0299, 0.1262, 0.7153], ["O", 0.0042, 0.147, 0.6073], ["Al", 0.8222, 0.7287, 0.5545], ["O", 0.8519, 0.1887, 0.7578], ["O", 0.4284, 0.9569, 0.7002], ["O", 0.4152, 0.0163, 0.366], ["O", 0.2698, 0.539, 0.5795], ["O", 0.2831, 0.506, 0.8669], ["O", 0.9831, 0.748, 0.7343], ["O", 0.1707, 0.9477, 0.6533], ["O", 0.1663, 0.7016, 0.8957], ["Al", 0.6298, 0.3492, 0.639], ["O", 0.6837, 0.7621, 0.7189], ["O", 0.6742, 0.5602, 0.7696], ["O", 0.8942, 0.2491, 0.2721], ["O", 0.8651, 0.1527, 0.4875], ["O", 0.9452, 0.1186, 0.3583], ["Zr", 0.2091, 0.9317, 0.4008], ["Zr", 0.2831, 0.6687, 0.8368], ["O", 0.1821, 0.6748, 0.6514], ["O", 0.3562, 0.1194, 0.8938], ["Zr", 0.2467, 0.0634, 0.8208], ["O", 0.1695, 0.2884, 0.4942], ["O", 0.2171, 0.5647, 0.4587], ["Al", 0.0594, 0.3436, 0.3055], ["O", 0.744, 0.373, 0.8339], ["O", 0.6358, 0.232, 0.6922], ["Al", 0.5001, 0.1199, 0.7405], ["O", 0.4784, 0.5745, 0.2581], ["O", 0.7159, 0.9295, 0.2726], ["O", 0.1888, 0.7331, 0.3862], ["O", 0.8968, 0.6017, 0.3826], ["O", 0.2269, 0.4984, 0.2902], ["O", 0.8017, 0.6519, 0.8613], ["O", 0.686, 0.2865, 0.3482], ["O", 0.1516, 0.699, 0.5329], ["Zr", 0.3725, 0.7575, 0.5299], ["Zr", 0.2698, 0.6036, 0.368], ["Zr", 0.4265, 0.1999, 0.5146], ["O", 0.0393, 0.9207, 0.3524], ["Zr", 0.6361, 0.9317, 0.7688], ["O", 0.202, 0.6181, 0.755], ["Al", 0.6644, 0.4729, 0.8363], ["H", 0.8554, 0.3937, 0.2587], ["H", 0.8752, 0.7812, 0.2796], ["H", 0.8153, 0.5132, 0.2672], ["H", 0.4298, 0.5966, 0.228], ["H", 0.8701, 0.67, 0.8918], ["H", 0.9048, 0.2371, 0.9043], ["H", 0.4191, 0.2219, 0.8934], ["H", 0.1575, 0.7824, 0.8866]]}, "definitions": "The barrier for holes is the channel's valence edge less the insulator's, and that for electrons is the insulator's conduction edge less the channel's. By our own rule, the glass's valence edge passes over one filled level for every 20 anions, which in oxides usually puts it 0.2 to 0.7 eV under the highest, and with nitrogen can put it further. Its conduction edge passes over up to as many empty levels that are spread over fewer than ten atoms.", "run_times": ["r²SCAN and HSE06 on the channel in our DFT code, 2 runs (3 to 12 atoms): 8 to 30 s each on 16 vCPUs (AMD EPYC, Intel Xeon).", "melt, quench and vibrations of the glass with PET-MAD, 6 runs (112 atoms): 2,454 to 3,212 s each on 4 vCPUs (AMD EPYC).", "r²SCAN relaxation of the glass in our DFT code, 6 runs (112 atoms): 98 to 473 s each on 16 vCPUs (AMD EPYC, Intel Xeon).", "levels of the glass in our DFT code, once with HSE06 and twice with dielectric-dependent PBE0, 6 runs (112 atoms): 279 to 484 s each on 16 vCPUs (AMD EPYC, Intel Xeon).", "melt and quench of the film with PET-MAD, 16 runs (124 atoms): 737 to 2,290 s each on 4 vCPUs (AMD EPYC, Intel Xeon).", "relaxation of the sheet on the film with PET-MAD and D3, 16 runs (160 atoms): 459 to 663 s each on 4 vCPUs (AMD EPYC).", "r²SCAN+rVV10 relaxation of the stack in our DFT code, 16 runs (160 atoms): 52 to 189 s each on 16 vCPUs (AMD EPYC, Intel Xeon)."]}